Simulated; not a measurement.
{"formula": "Ba2BeUS5", "space_group": "Cmc2_1", "property": "relaxed structure and formation energy", "method": {"name": "r²SCAN+rVV10", "program": "dft", "known_error": "On compounds of Pa to Cm in our tests, with or without rVV10, it missed over 50 measured formation enthalpies by 0.07 to 0.08 eV per atom and 147 volumes by 2.2% on average. Its competing phases and elements may have used any of our builds. Put on one zero, their energies agreed within 0.13 meV per atom in nine of ten, but about one magnetic run in fifty ended in another state."}, "notes": ["A learned potential took the relaxation's first steps, and DFT finished it. No distortion of lower symmetry was looked for, except any that an order of spins or orbitals brings, so the crystal may be unstable against one.", "The values with spin–orbit coupling rest on a further run, with no atom moved and the spins started along c. All the others leave it out. With Pa to Cm we haven't tested the coupling's effect on the formation energy against measurement, and it can differ much between functionals and between programs.", "The hull is built from a list of measured and predicted phases of these elements, in the same method. Most of those were relaxed by a learned potential and then loosely by DFT, which in a few left the potential's cell as it was.", "In our tests the cohesive energies of Th to Cm missed by up to 1 eV per atom.", "A label such as Ba1 counts that element's sites, in the structure's order.", "The formation energy is relative to bcc Ba, hcp Be, α-U and orthorhombic S₈.", "Our list of phases has no other structure of this formula, so none was compared.", "A partly filled 5f shell has several states in r²SCAN, and a calculation can end in one that is up to 0.1 eV per atom above the lowest, with another gap and another ranking of the magnetic orders.", "The moments on uranium are the spins alone, without the orbital moment, which opposes the spin and is usually as large or larger. The real moments on uranium, and their order, may be quite different, or they may vanish.", "Uranium has no stable isotope, so this crystal is radioactive.", "Its gap is called direct or indirect in the zone of the magnetic cell, which is twice as large as the crystal's primitive cell and folds its bands. r²SCAN puts the filled 5f levels of uranium too high and the empty ones too low, so the real gap may be much wider than r²SCAN's.", "With spin–orbit coupling a gap in r²SCAN+rVV10 is usually too narrow, so it needn't be nearer the real one than the gap without.", "r²SCAN+rVV10 can choose the wrong magnetic order, or give one to a crystal that really has none."], "caution": "Some of these results are doubtful; see the notes after them.", "structure": {"cell": {"a": 4.083, "b": 17.353, "c": 12.922}, "sites": [["Ba", "4a", 0, 0.1158, 0], ["Ba", "4a", 0, 0.1234, 0.3534], ["Be", "4a", 0, 0.4412, 0.2778], ["U", "4a", 0, 0.1896, 0.6649], ["S", "4a", 0, 0.0377, 0.6917], ["S", "4a", 0, 0.3035, 0.0253], ["S", "4a", 0, 0.3182, 0.31], ["S", "4a", 0, 0.3402, 0.6752], ["S", "4a", 0, 0.5, 0.4125]], "relaxed_in": "r²SCAN+rVV10", "before_relaxation": {"source": "a calculated one from the Alexandria database", "space_group": "Cmc2_1", "cell": {"a": 4.071, "b": 17.655, "c": 13.109}, "sites": [["Ba", "4a", 0, 0.1191, 0], ["Ba", "4a", 0, 0.1205, 0.3552], ["Be", "4a", 0, 0.4367, 0.278], ["U", "4a", 0, 0.1906, 0.6674], ["S", "4a", 0, 0.042, 0.6945], ["S", "4a", 0, 0.3052, 0.0294], ["S", "4a", 0, 0.3159, 0.3099], ["S", "4a", 0, 0.3392, 0.6768], ["S", "4a", 0, 0.4959, 0.411]]}}, "values": {"formation_energy_eV_per_atom": -1.962, "energy_above_hull_meV_per_atom": 40, "cohesive_energy_eV_per_atom": 5.26, "band_gap_eV": 0.54, "gap_is_direct": false, "least_direct_gap_eV": 0.68, "density_g_per_cm3": 4.95, "volume_Å3_per_atom": 25.43, "magnetic_order": "antiferromagnetic", "kind_of_order_is_decided_in_this_method": false, "net_moment_μB_per_formula_unit": 0.0, "formation_energy_with_spin_orbit_eV_per_atom": -1.964, "band_gap_with_spin_orbit_eV": 0.4, "dimensions_of_bonding": 3, "is_polar": true, "nearest_neighbours_Å": {"Be–S": 2.02, "U–S": 2.62, "Ba–S": 3.06}, "neighbours": {"Ba1": "8 S at 3.08 to 3.64 Å [1 more S at 4.21 Å]", "Ba2": "8 S at 3.06 to 3.49 Å", "Be": "4 S (1 at 2.02, 1 at 2.18 and 2 at 2.35 Å) [BeS₄ tetrahedron, uneven bonds, angles 104 to 120°]", "U": "6 S at 2.62 to 2.78 Å [US₆ octahedron, angles 82 to 97°]", "S1": "2 Be at 2.35 Å (120° apart), 1 U at 2.66 Å and 2 Ba at 3.49 and 3.64 Å", "S2": "2 U at 2.73 Å (97° apart) and 3 Ba at 3.27 Å", "S3": "1 Be at 2.18 Å, 2 U at 2.78 Å and 3 Ba (2 at 3.39 and 1 at 3.43 Å)", "S4": "1 U at 2.62 Å and 4 Ba at 3.14 Å", "S5": "1 Be at 2.02 Å and 4 Ba (2 at 3.06 and 2 at 3.08 Å)"}, "shortest_distances_of_other_pairs_Å": {"Be–U": 3.38, "Ba–Be": 3.66}, "lowest_mixture_of_other_formulas": [{"formula": "Ba2US4", "space_group": "Pbam", "share_of_atoms": 0.778, "formation_energy_eV_per_atom": -2.22, "structure_is_from": "Alexandria"}, {"formula": "BeS", "space_group": "F-43m", "share_of_atoms": 0.222, "formation_energy_eV_per_atom": -1.237, "structure_is_from": "the Materials Project"}], "energy_above_that_mixture_meV_per_atom": 40}, "notes_on_the_results": {"notes": ["Through its 8 S, Ba1 shares faces with 3 Ba, edges with 3 Ba, 2 Be and 3 U, and corners with 4 Ba, 2 Be and 3 U. Through its 8 S, Ba2 shares faces with 3 Ba, edges with 3 Ba, 2 Be and 3 U, and corners with 4 Ba, 1 Be and 3 U. Through its 4 S, Be shares edges with 4 Ba and 2 U, and corners with 3 Ba and 2 Be (Be–S–Be 120°). Through its 6 S, U shares edges with 6 Ba, 2 Be and 2 U, and corners with 6 Ba.", "The magnetic order is undecided, since the lowest states are too close to rank with confidence.", "Spin–orbit coupling changes the gap by at most a third, and on average narrows the direct gaps by under a third of the least one, so the bands are taken not to be inverted by it. Its band edges weren't searched for again with spin–orbit coupling, so its gap with that may be too wide."]}, "run_times": {"relaxation_and_ground_state": ["The learned potential PET-OMat, first guess at the structure, which DFT may not use (18 atoms): 10 s on 4 vCPUs (AMD EPYC).", "r²SCAN+rVV10 single point (18 atoms, 24 k-points, spin-polarised): 65 s on 4 vCPUs (Intel Xeon).", "r²SCAN+rVV10 single point, 15 runs: from 11 s (18 atoms, 80 k-points, spin-polarised, light settings) to 5.8 min (72 atoms, 36 k-points, spin-polarised, light settings) on 16 vCPUs, summing to 17 min.", "r²SCAN+rVV10 relaxation (18 atoms, 120 k-points, spin-polarised, 8 steps): 11 min on 16 vCPUs (Intel Xeon).", "r²SCAN+rVV10 single point with band energies, 3 runs (36 atoms, spin-polarised): from 41 s (60 k-points, bands at 8 k-points) to 2.5 min (60 k-points, bands at 49 k-points) on 16 vCPUs, summing to 4.2 min.", "r²SCAN+rVV10+SOC single point with band energies (36 atoms, 12 k-points, bands at 14 k-points): 4.0 min on 16 vCPUs (Intel Xeon).", "Together these used 9.7 vCPU-hours."]}}